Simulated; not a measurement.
{"formula": "Zn2Ga", "space_group": "I4/mmm", "property": "optical response and colour of a metal", "method": {"name": "r²SCAN", "program": "dft", "known_error": "In our tests on 21 metals, its reflectance near 633 nm missed the measured one by 4 percentage points in the median, but by 19 to 28 in copper, TiN and AuAl₂, and in an earlier test by 38 in VN."}, "notes": ["The spectrum is that of independent particles, without local fields or spin–orbit coupling. The free electrons' damping isn't calculated, but taken as 0.1 eV. The transitions between bands are smeared by 0.1 eV, and their lifetimes, which would smooth peaks and dips, are left out.", "A reflectance is a flat surface's at normal incidence, and the colour is that of its mirror reflection in daylight. They and ε are means over polarisations. The film is free-standing and has that mean ε, and the sunlight is AM1.5G. The sphere is far smaller than the wavelength, and a value for a range is a mean over photon energy. The dip is the lowest clear local minimum from 390 to 750 nm, and its place is only rough.", "The lowest plasmon is taken as the first energy at which ε₁ rises through zero with an ε₂ under 2, or under 5 if that zero is sharp. The strongest peak of energy loss can lie far higher. Over 8 eV ε₁ often grazes zero, so the plasmon can be many eV wide, and another zero could have counted. Its energy hasn't been tested against measurement."], "structure": {"cell": {"a": 3.599, "c": 7.397}, "sites": [["Zn", "4e", 0, 0, 0.3342], ["Ga", "2a", 0, 0, 0]], "relaxed_in": "r²SCAN", "starting_structure": "a calculated one, made by putting other elements into a structure from the Materials Project or the Crystallography Open Database and relaxing it with the learned potential PET-OMat"}, "values": {"unscreened_plasma_energy_of_free_electrons_eV": 9.36, "least_unscreened_plasma_energy_over_polarisations_eV": 5.97, "polarisation_of_plasmon_and_onset": "across c", "lowest_plasmon_eV": 12.9, "interband_onset_eV": null, "reflectance_percent": {"450 nm": 83, "550 nm": 72, "633 nm": 66, "650 nm": 66}, "permittivity_at_633_nm": {"ε1": 9.8, "ε2": 32}, "dip_in_reflectance": {"wavelength_nm": 660, "reflectance_percent": 65}, "interband_ε2": {"0.5 eV": 24, "0.75 eV": 33, "1 eV": 15, "1.25 eV": 12, "1.5 eV": 11, "2 eV": 34, "3 eV": 16, "5 eV": 2.1}, "colour_CIELAB": {"L*": 88, "a*": -1, "b*": -8, "C*": 8}, "sunlight_absorbed_by_an_opaque_piece_percent": 23, "daylight_through_a_10_nm_film_percent": 7, "width_of_hyperbolic_range_eV": 0.43, "absorption_of_a_small_sphere_in_water_um2_per_um3": {"400 to 700 nm": 5.4, "700 to 1350 nm": 2.6}, "mean_interband_ε2_from_800_to_2500_nm": 20}, "ground_state": {"method": "r²SCAN", "program": "dft", "energy_above_hull_meV_per_atom": 59, "magnetic_order": "none"}, "notes_on_the_results": {"notes": ["The free electrons' plasma energy is 9.36 eV (10.7 across c and 6.0 along c). The plasmon is given for light polarised across c, where the crystal conducts best. With the transitions between bands, the lowest plasmon lies at 12.90 eV, where that polarisation's ε₁ rises through zero and ε₂, with the free electrons' part, is 0.46.", "Up to 8 eV, the mean ε₂ of the transitions between bands has local peaks of 37 at 0.7 eV and 54 at 2.3 eV. For light polarised across c, the ε₂ of the transitions between bands is already over 1 at 0.3 eV, the lowest energy that is looked at, so no onset is given. A clear window, in which it stays under 1 just above the plasmon, is looked for only where the plasmon lies under 5 eV.", "At 633 nm, by axis, ε is −12 + 26i across c and 53 + 42i along c. Depending on the polarisation, it reflects 67% across c and 63% along c, a contrast of 4 points.", "Between 0.5 and 5 eV, a small sphere of it in water absorbs with its most prominent peak at 1.18 eV, where its cross-section for each volume is 3.7 μm² per μm³ and ε is −0.29 + 12i for the polarisation that absorbs most. By 5 eV that cross-section has risen further, to 51. The sphere's plasmon needs ε₁ near −3.5 and a small ε₂.", "From 1.31 eV to 1.74 eV the crystal is hyperbolic: ε₁ is negative for one polarisation and positive for another, and in both larger in size than ε₂. The loss matters least at 1.52 eV, where ε is −37 + 14i across c and 27 + 11i along c. Its lower end is set by the positive ε₁, and just beyond it ε is 9.2 + 9.4i along c. Its upper end is set by the negative ε₁, and just beyond it ε is −16 + 17i across c."]}, "run_times": {"this_property": ["r²SCAN single point with independent-particle optics (3 atoms, 1,152 k-points, 288-point k-mesh for the optics, 37 bands, k·p interpolation between the k-points): 17 s on 4 vCPUs (AMD EPYC)."]}}